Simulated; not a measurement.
{"formula": "Ba8PtS3I4", "space_group": "R-3m", "property": "plasma frequency and Fermi velocity", "method": {"name": "r²SCAN+rVV10", "program": "The DFT code and BoltzTraP2 26.3.1", "known_error": "In our tests on 28 metals, its plasma frequencies missed the measured ones by 13% in the median and were mostly too high, most of all in the magnets Fe and FeSn, at 1.7 and 2.6 times the measured."}, "notes": ["BoltzTraP2 interpolated the bands from 144 irreducible k-points. The sums over the Fermi surface are at 300 K, without spin–orbit coupling. The plasma frequency is Drude's, unscreened. All electrons are taken to have one mean free path λ, which isn't calculated. Correlations that make electrons heavier are left out.", "These are the figures of the magnetic order that is given, and can change much with that order."], "structure": {"cell": {"a": 9.256, "c": 24.388}, "sites": [["Ba", "6c", 0, 0, 0.2647], ["Ba", "18h", 0.164, 0.836, 0.0682], ["Pt", "3a", 0, 0, 0], ["S", "9e", 0.5, 0, 0], ["I", "3b", 0, 0, 0.5], ["I", "9d", 0.5, 0, 0.5]], "relaxed_in": "r²SCAN+rVV10", "starting_structure": "a calculated one from the Alexandria database"}, "values": {"plasma_frequency_eV": 1.26, "rms_fermi_velocity_1e5_m_per_s": 2.26, "resistivity_times_mean_free_path_1e-16_ohm_m2": 77.7, "lowest_plasma_frequency_eV": 0.78, "highest_plasma_frequency_eV": 1.44, "resistivity_times_mean_free_path_along_best_axis_1e-16_ohm_m2": 60.1, "resistivity_times_mean_free_path_along_worst_axis_1e-16_ohm_m2": 188}, "ground_state": {"method": "r²SCAN+rVV10", "program": "dft", "energy_above_hull_meV_per_atom": 17, "magnetic_order": "antiferromagnetic"}, "notes_on_the_results": {"notes": ["The plasma frequency is 1.44 eV in the ab plane and 0.78 along c, with a root mean square of 1.26. On their own k-mesh, these sums have 0.45 states per eV and atom at the Fermi level.", "The resistivity times λ is 60.1 × 10⁻¹⁶ Ω m² in the ab plane and 188 along c, with a harmonic mean of 77.7.", "The remaining notes are on the crystal's structure and ground state.", "Each spin is spread over several atoms or lies between them. The spin density's absolute value adds up to 2.71 μB per formula unit, and the moments within atomic spheres, without their signs, to 0.59. The state that counts as parallel spins has a net moment of 2.44 μB per formula unit. DFT often gives a metal weak moments that the real one lacks, so this one's may not be real."]}, "run_times": {"this_property": ["r²SCAN+rVV10 single point with band energies, 7 runs (32 atoms, 81 k-points, spin-polarised): from 54 s (bands at 10 k-points) to 10 min (bands at 320 k-points) on 16 vCPUs (Intel Xeon), summing to 39 min.", "BoltzTraP2, band interpolation and Boltzmann transport, 4 runs (32 atoms, 20 bands): from 3 s (10 irreducible k-points) to 5 s (144 irreducible k-points) on 4 vCPUs, summing to 15 s.", "Together these used 10 vCPU-hours."]}}